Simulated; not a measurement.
{"formula": "Li2SnSe3", "space_group": "Cc", "property": "surface energy and band edges", "of": {"face": "(1 1 1)", "terminations": ["half a plane of Se, with Sn at 0.77 Å beneath it as cut", "Li, with half a plane of Se at 0.45 Å and Li at 1.10 Å beneath it as cut"]}, "method": {"name": "r²SCAN+rVV10 on a slab", "program": "dft"}, "notes": ["The cut isn't flat, but goes round some atoms.", "The cut breaks 9.1 Li–Se (2.49 to 2.67 Å) and 1.3 Sn–Se (2.62 Å) bonds per nm², for the two new faces together.", "The slab's two sides differ, so its energy and stress are their means, and any pair of numbers is in the order of the terminations.", "The slab is bare and stoichiometric. A learned potential (PET-OMat) chose its cut.", "The values leave out spin–orbit coupling.", "The remaining notes are on the crystal's structure and ground state.", "The gap in r²SCAN+rVV10 is typically 20 to 30% too narrow, by our tests."], "caution": "Some of these results are doubtful; see the notes after them.", "values": {"mean_surface_energy_J_per_m2": null, "ionisation_energy_eV": null, "electron_affinity_eV": null}, "structure": {"cell": {"a": 12.522, "b": 7.21, "c": 7.826, "beta": 120.98}, "sites": [["Li", "4a", 0, 0.0658, 0], ["Li", "4a", 0.1739, 0.4123, 0.5264], ["Sn", "4a", 0.3172, 0.0852, -0.0068], ["Se", "4a", 0.1235, 0.0972, 0.3746], ["Se", "4a", 0.2921, 0.4174, 0.897], ["Se", "4a", 0.4575, 0.0797, 0.3828]], "relaxed_in": "r²SCAN+rVV10", "starting_structure": "a measured one from the Crystallography Open Database", "slab": {"atoms": 60, "thickness_A": 19.7, "surface_cell": {"a": 7.22, "b": 10.64, "gamma": 89.4}}}, "ground_state": {"method": "r²SCAN+rVV10", "program": "dft", "energy_above_hull_meV_per_atom": 0, "magnetic_order": "none"}, "notes_on_the_results": {"notes": ["As cut, the slab has an electric field inside, from a polar cut or from charge that passes between its sides, and it wasn't relaxed. Another termination of this face needn't have one. Such a field tilts a slab's levels, and makes its energy depend on its thickness. So its figures are unreliable, and none is given as a value."], "on_the_method": {"known_error": "None applies, since it gives no value."}}, "run_times": {"this_property": ["The learned potential PET-OMat, first guess at the structure, which DFT may not use (12 atoms): 10 s on 4 vCPUs (Intel Xeon).", "The learned potential PET-OMat, screening and relaxations of candidate slabs, 6 runs (at most 128 atoms): from 67 s (1 face) to 5.7 min (14 faces) on 16 vCPUs (AMD EPYC), summing to 12 min.", "r²SCAN+rVV10 single point, 37 runs: from 9 s (24 atoms, 24 k-points) to 4.2 min (72 atoms, 35 k-points, cell with vacuum) on 16 vCPUs, summing to 45 min.", "r²SCAN+rVV10 single point, 9 runs: from 17 s (12 atoms, 45 k-points) to 45 s (24 atoms, 30 k-points) on 4 vCPUs, summing to 3.5 min.", "r²SCAN+rVV10 relaxation in a fixed cell, 4 runs (9 k-points, cell with vacuum): from 26 s (24 atoms, 6 steps) to 61 s (36 atoms, 10 steps) on 16 vCPUs (AMD EPYC), summing to 2.5 min.", "r²SCAN+rVV10 single point with band energies, 2 runs (36 atoms, 9 k-points, bands at 20 k-points, cell with vacuum): 42 to 43 s each on 16 vCPUs (AMD EPYC).", "r²SCAN+rVV10 single point with band energies, 2 runs (12 atoms, bands at 1 k-point): 13 s (3×3×3 k-mesh) and 15 s (36 k-points) on 4 vCPUs (AMD EPYC).", "HSE06 single point, 3 runs: from 23 s (12 atoms, 36 k-points) to 36 s (24 atoms, 4 k-points, cell with vacuum) on 16 vCPUs (AMD EPYC), summing to 89 s.", "Together these used 17 vCPU-hours.", "These runs were for 13 cuts of its faces together."]}}